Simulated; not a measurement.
{"formula": "Sr3AlP3", "space_group": "Cmce", "property": "electric field gradients and quadrupole couplings", "method": {"name": "r²SCAN+rVV10", "program": "dft", "known_error": "In our tests on 74 crystals, 83 quadrupole couplings of various elements lay typically 10% from the measured ones, and within 25% four times in five, though small ones can be far off."}, "notes": ["The gradients are for atoms at rest. Vzz is the tensor's principal value of largest size. A coupling is the size of eQVzz/h, for the isotope's tabulated quadrupole moment Q (Stone, IAEA, INDC(NDS)-0833, 2021). A site's number counts its element's sites in the structure's order.", "The remaining notes are on the crystal's structure and ground state.", "The gap in r²SCAN+rVV10 is typically 20 to 30% too narrow, by our tests."], "caution": "Some of these results are doubtful; see the notes after them.", "structure": {"cell": {"a": 18.642, "b": 6.435, "c": 12.372}, "sites": [["Sr", "8f", 0, 0.1688, 0.1529], ["Sr", "16g", 0.1772, 0.1848, 0.8684], ["Al", "8d", 0.4159, 0, 0], ["P", "8f", 0, 0.2075, 0.4003], ["P", "16g", 0.1576, 0.2004, 0.6189]], "relaxed_in": "r²SCAN+rVV10", "starting_structure": "a calculated one from the Alexandria database"}, "values": {"sites": {"Sr1": {"Vzz_1e21_V_per_m2": 3.99, "asymmetry": 0.59, "isotope": "87Sr", "quadrupole_coupling_size_MHz": 29.4, "highest_NQR_line_MHz": 4.77}, "Sr2": {"Vzz_1e21_V_per_m2": -2.76, "asymmetry": 0.71, "isotope": "87Sr", "quadrupole_coupling_size_MHz": 20.4, "highest_NQR_line_MHz": 3.25}, "Al": {"Vzz_1e21_V_per_m2": 0.71, "asymmetry": 0.9, "Vzz_axis": "at 89° to its shortest bond (to P)", "isotope": "27Al", "quadrupole_coupling_size_MHz": 2.5, "highest_NQR_line_MHz": 0.672}, "P1": {"Vzz_1e21_V_per_m2": -2.62, "asymmetry": 0.86}, "P2": {"Vzz_1e21_V_per_m2": 3.0, "asymmetry": 0.67}}}, "ground_state": {"method": "r²SCAN+rVV10", "program": "dft", "energy_above_hull_meV_per_atom": 0, "magnetic_order": "none"}, "notes_on_the_results": {"notes": ["By Löwdin's projections, Al's p orbital along the axis of Vzz holds 0.63 electrons, and the two across it 0.63 each on average. These counts move charge from anions to cations, so they compare only between sites with like neighbours, and to about 0.03 electron. In our tests an imbalance of under 0.2 electron followed the gradient poorly.", "Where the asymmetry is near 1, Vzz's sign and axis say little.", "The remaining notes are on the crystal's structure and ground state.", "Learned potentials relaxed some other structures of this formula and put them higher, and DFT didn't calculate them, so one may still be lower."]}, "run_times": {"this_property": ["r²SCAN+rVV10 single point with electric field gradients (28 atoms, 48 k-points): 16 s on 16 vCPUs (AMD EPYC).", "r²SCAN+rVV10 single point (28 atoms, 48 k-points): 23 s on 16 vCPUs (AMD EPYC).", "Together these used 10 vCPU-minutes."]}}